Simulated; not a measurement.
{"formula": "Tl6SeI4", "space_group": "P4/mnc", "property": "spin–orbit splittings at the band edges", "method": {"name": "r²SCAN with spin–orbit coupling", "program": "dft", "known_error": "In our tests on 11 semiconductors with no atom heavier than tellurium, r²SCAN's split-off energies were typically 5% under the measured ones (in Carrier and Wei, arXiv:cond-mat/0403409), while its gaps are usually too narrow, and its spin splittings have had only one test against measurement (Sakano et al., arXiv:1205.3005)."}, "notes": ["The bands, and so the gap, were made self-consistent with spin–orbit coupling, with no atom moved.", "The crystal has an inversion, which with time reversal keeps every level twofold, so no band's spins are split.", "The remaining notes are on the crystal's structure and ground state.", "Without spin–orbit coupling, the gap in r²SCAN+rVV10 of a halide of Tl or Pb is typically about 10% too narrow.", "With spin–orbit coupling a gap in r²SCAN+rVV10 is usually too narrow, so it needn't be nearer the real one than the gap without."], "caution": "The crystal's structure or ground state is in some doubt; see the notes after the results.", "structure": {"cell": {"a": 9.126, "c": 9.696}, "sites": [["Tl", "4e", 0, 0, 0.3064], ["Tl", "8h", 0.1106, 0.3181, 0], ["Se", "2a", 0, 0, 0], ["I", "8g", 0.1632, 0.6632, 0.25]], "relaxed_in": "r²SCAN+rVV10", "starting_structure": "a measured one from the Crystallography Open Database"}, "values": {"r²SCAN_gap_without_the_coupling_eV": 1.73, "r²SCAN_gap_with_the_coupling_eV": 1.48, "valence_top_at": "Γ", "conduction_bottom_at": "Γ", "valence_spin_splitting_meV": 0, "valence_spin_splitting_coefficient_α_eV_Å": 0, "conduction_spin_splitting_meV": 0, "conduction_spin_splitting_coefficient_α_eV_Å": 0}, "measured": ["Measured: band gap 1.86 eV (tetragonal, direct).", "Measured: band gap 1.86 eV (single crystal, indirect)."], "ground_state": {"method": "r²SCAN+rVV10", "program": "dft", "energy_above_hull_meV_per_atom": 0, "magnetic_order": "none"}, "notes_on_the_results": {"notes": ["Without the coupling, neither edge is a threefold level that lies clear of the other bands, so no split-off energy is given.", "The remaining notes are on the crystal's structure and ground state.", "The ground state's band edges weren't searched for again with spin–orbit coupling, so its gap with that may be too wide."]}, "run_times": {"this_property": ["r²SCAN single point, 2 runs (22 atoms): 13 s (3×3×3 k-mesh) and 25 s (54 k-points) on 4 vCPUs (AMD EPYC).", "r²SCAN single point with band energies (22 atoms, 3×3×3 k-mesh, bands at 52 k-points): 26 s on 16 vCPUs (AMD EPYC).", "r²SCAN single point with band energies (22 atoms, 3×3×3 k-mesh, bands at 5 k-points): 17 s on 4 vCPUs (AMD EPYC).", "r²SCAN+SOC single point with band energies (22 atoms, 3×3×3 k-mesh, with a search for the band edges over many further k-points): 67 s on 16 vCPUs (Intel Xeon).", "Together these used 28 vCPU-minutes."]}}